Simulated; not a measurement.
{"formula": "ErIr2Si2", "space_group": "I4/mmm", "property": "orbital make-up of the electronic states", "method": {"name": "r²SCAN, with Löwdin's projections of the states", "program": "our DFT code", "known_error": "In our tests on 61 crystals, our DFT code and VASP agreed within 0.05 eV on a centre and 1 point on a share nine times in ten, but another choice of orbitals often changes a share by 10 to 60% of itself, and typically moves a centre by 0.1 eV, or by 0.3 for an early metal's d and 0.7 for a metal's p."}, "notes": ["Our DFT code projects the states on free atoms' orbitals, made orthogonal by Löwdin's method, and our own script averages over energy, so counts and shares are approximate.", "A shell's centre is the mean energy of the middle 80% of its filled states, over all its element's atoms, and its marks are the means around their 10% and 90% points. Its count includes its share of the bonds, so a formally empty shell has one too.", "Energies are from the Fermi level, and states are counted down to −12 eV, or −17 for Er 5d and Si 3p. A shell may have gaps between its marks, so its centre is a mean and needn't be a level. Weight in a distant band can pull a mark far out, and the centre too.", "Densities of states are of both spins, and are converged to about 5%, except beside narrow peaks and in dips. Those at the Fermi level are averaged over about 0.1 eV, so beside a steep edge they take in its tail.", "The rest of the states lies in shells that aren't named, such as most elements' outer s, or in no orbital, as between the atoms. Most metals' empty p shells aren't projected on, so their neighbours' counts and shares take in part of that weight.", "The d shell of Er is wide enough to take in part of the neighbours' states, so its weight in the filled states and at the Fermi level can be too high.", "These states are calculated without spin–orbit coupling, which would split Ir 5d.", "The remaining notes are on the crystal's structure and ground state.", "Er is calculated as trivalent, with its 4f electrons held in the core, so their moment and levels are left out. Its PAW file is pslibrary's, regenerated with an added f projector that was set by agreement with VASP.", "The ground state's values with spin–orbit coupling are our DFT code's without it, plus the changes that VASP finds in r²SCAN, since our DFT code can't add it with our PAW files that hold 4f electrons in the core."], "caution": "The crystal's structure or ground state is in some doubt; see the notes after the results.", "structure": {"cell": {"a": 4.048, "c": 9.86}, "sites": [["Er", "2a", 0, 0, 0], ["Ir", "4d", 0, 0.5, 0.25], ["Si", "4e", 0, 0, 0.3788]], "relaxed_in": "r²SCAN", "starting_structure": "a calculated one from the Materials Project"}, "values": {"filled_shells": {"Er 5d": {"electrons_per_atom": 2.2, "centre_eV": -3.4, "lower_mark_eV": -8.8, "upper_mark_eV": -0.5}, "Ir 5d": {"electrons_per_atom": 8.1, "centre_eV": -3.91, "lower_mark_eV": -6.6, "upper_mark_eV": -1.7}, "Si 3p": {"electrons_per_atom": 2.9, "centre_eV": -4.79, "lower_mark_eV": -7.8, "upper_mark_eV": -1.6}}, "states_at_the_fermi_level_per_eV_per_atom": 0.35, "mean_states_per_eV_per_atom_in_ranges_from_the_fermi_level": {"−1.5 to 0 eV": 0.36, "−0.3 to 0 eV": 0.29, "0 to 0.3 eV": 0.29, "0 to 1.5 eV": 0.42}, "shares_at_the_fermi_level_percent": {"Ir 5d": 34, "Er 5d": 31, "Si 3p": 22, "the rest": 13}, "states_at_the_fermi_level_per_eV_per_atom_of_its_element": {"Er 5d": 0.54, "Ir 5d": 0.3, "Si 3p": 0.19}}, "ground_state": {"method": "r²SCAN", "program": "our DFT code", "energy_above_hull_meV_per_atom": 0, "magnetic_order_without_4f_moments": "none"}, "notes_on_the_results": {"notes": ["Within 1.5 eV of the Fermi level the density of states, per eV and atom and averaged over about 0.1 eV, is highest (0.74) at the lower end of that range. Within 1.5 eV of the Fermi level it is lowest (0.25) at +0.30 eV.", "The remaining notes are on the crystal's structure and ground state.", "Learned potentials relaxed some other structures of this formula and put them higher, and DFT didn't calculate them, so one may still be lower."]}, "run_times": {"this_property": ["Our DFT code, r²SCAN single point with density of states (5 atoms, 10×10×10 k-mesh, 18×18×18 k-mesh for the density of states): 34 s on 4 vCPUs (AMD EPYC)."]}}